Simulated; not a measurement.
{"formula": "CdGe3Br8", "space_group": "R-3m", "property": "spin–orbit splittings at the band edges", "method": {"name": "r²SCAN with spin–orbit coupling", "program": "dft", "known_error": "In our tests on 11 semiconductors with no atom heavier than tellurium, r²SCAN's split-off energies were typically 5% under the measured ones (in Carrier and Wei, arXiv:cond-mat/0403409), while its gaps are usually too narrow, and its spin splittings have had only one test against measurement (Sakano et al., arXiv:1205.3005)."}, "notes": ["The bands, and so the gap, were made self-consistent with spin–orbit coupling, with no atom moved.", "The crystal has an inversion, which with time reversal keeps every level twofold, so no band's spins are split.", "Coordinates of k are in the reciprocal axes of the conventional cell.", "The remaining notes are on the crystal's structure and ground state.", "The gap of a halide in r²SCAN+rVV10 is typically 25 to 35% too narrow, by our tests."], "caution": "Some of these results are doubtful; see the notes after them.", "values": {"r²SCAN_gap_without_the_coupling_eV": 2.73, "r²SCAN_gap_with_the_coupling_eV": 2.71, "valence_top_at": "near k = (0.38, 0.37, 0)", "conduction_bottom_at": "zone-boundary point k = (0, 0, 1.5)", "valence_spin_splitting_meV": 0, "valence_spin_splitting_coefficient_α_eV_Å": 0, "conduction_spin_splitting_meV": 0, "conduction_spin_splitting_coefficient_α_eV_Å": 0}, "structure": {"cell": {"a": 7.986, "c": 19.016}, "sites": [["Cd", "3a", 0, 0, 0], ["Ge", "9e", 0.5, 0, 0], ["Br", "6c", 0, 0, 0.2486], ["Br", "18h", 0.1651, 0.8349, 0.0839]], "relaxed_in": "r²SCAN+rVV10", "starting_structure": "a calculated one from the Alexandria database"}, "ground_state": {"method": "r²SCAN+rVV10", "program": "dft", "energy_above_hull_meV_per_atom": 16, "magnetic_order": "none"}, "notes_on_the_results": {"notes": ["Without the coupling, the valence edge at the zone-boundary point k = (0, 0.5, 1) has three levels within 232 meV. With it, the second pair of levels there lies 90 meV lower than the first, and the third 224 meV lower. The closest fit to one threefold level has a split-off energy of under 1 meV. That doesn't count as a value, since the fit misses one of the levels by 4.3 meV.", "Without the coupling, the conduction edge isn't a threefold level that lies clear of the other bands, so it gets no split-off energy.", "The remaining notes are on the crystal's structure and ground state.", "The crystal's relaxation began in space group C2/m with 12 atoms in the primitive cell, and ended within 0.03 Å of the higher symmetry of space group R-3m."]}, "run_times": {"this_property": ["r²SCAN single point, 2 runs (12 atoms): 5 s (3×3×3 k-mesh) and 19 s (120 k-points) on 4 vCPUs.", "r²SCAN single point with band energies, 2 runs (12 atoms, 3×3×3 k-mesh): 10 s (bands at 81 k-points) and 13 s (bands at 70 k-points) on 16 vCPUs (Intel Xeon).", "r²SCAN+SOC single point with band energies (12 atoms, 3×3×3 k-mesh, with a search for the band edges over many further k-points): 19 s on 16 vCPUs (Intel Xeon).", "Together these used 13 vCPU-minutes."]}}